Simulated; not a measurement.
{"material": "amorphous SiO₂/largely crystalline HfO₂ with an oxide layer of 50% In and 50% Nb", "family": "dipole layers between amorphous silica and largely crystalline hafnia", "design": {"dopant": "Nb", "codopant": "In", "share": 50}, "added_cations_1e14_per_cm2": {"In": 3.63, "Nb": 3.63}, "method": "Learned potentials made this structure. NEP89 quenched the two films, and PET-MAD relaxed them, and then, with every mass set to 25 u, melted the middle of the stack at 5000 K, held it at 3200 K for 4.5 ps, cooled it to 1400 K in 9 ps and then to 100 K, and relaxed it. r²SCAN at 500 eV (PAW, Γ point, dipole correction) then relaxed it for up to 12 steps, towards 0.12 eV/Å. Atoms tagged 0 stayed where the potentials put them, and those tagged 2 moved as one body. The undoped stacks' and crystalline oxides' values were calculated beforehand in the DFT code, with the same PAW files. A threshold shift is the vacuum step of a blank, which is the same stack with a layer of HfO₂, less this stack's.", "check_against_measurements": "This method missed its check: for six elements, differences between mean shifts were 0.32 V off, where 0.25 was allowed and predicting no change gives 0.44. That supports a large change's direction, and not its size. The other quantities are unchecked. No measured shift was compared for In. No measured shift was compared for Nb.", "limits": "There is no silicon channel, gate metal or fixed charge, and the layer was put at the interface by hand. The potentials have no explicit long-range electrostatics. PET-MAD's energies favour large dipoles more than r²SCAN's do, so it probably exaggerates differences between layers. The slab's free faces can set its gap. The melt's height is fixed by an assumed volume for each oxide, which the added thickness mostly repeats.", "note": "This is one small glass. Its step scatters from glass to glass by 0.6 to 1.2 V, depending on the layer, so only the mean of many is a prediction. A state's shares are as the DFT code divides it among the atoms, and another division would give other shares.", "zero_of_the_shifts": "The blank only adds HfO₂ to HfO₂, which should shift nothing, yet its vacuum step lies 0.26 ± 0.05 V from that of the stack with no layer, for an unknown cause. So the zero of these shifts is unsure by about that much, and those from the blank were mostly more negative than the measured ones. This layer's mean shift is negative from the blank and positive from the stack with no layer, so the calculation doesn't show which way it moves a threshold.", "threshold_shift_of_all_cells_V": {"mean": -0.036, "standard_error": 0.068, "cells": 126, "mean_from_the_stack_with_no_layer": 0.229}, "r2SCAN": {"vacuum_step_hafnia_less_silica_eV": -2.425, "slab_gap_eV": 2.731, "highest_filled_state_shares": {"O": 0.95, "Si": 0.04, "Hf": 0.0, "In": 0.01, "Nb": 0.0}, "lowest_empty_state_shares": {"O": 0.3, "Si": 0.0, "Hf": 0.04, "In": 0.0, "Nb": 0.67}, "threshold_shift_V": 1.475, "largest_force_left_eV_per_angstrom": 0.088, "dopants": {"In": {"effective_coordination_number": 4.71, "oxygen_bond_angstrom": 2.128, "share_of_its_oxygens_on_Si": 0.4, "share_of_its_oxygens_on_Hf": 0.55}, "Nb": {"effective_coordination_number": 4.43, "oxygen_bond_angstrom": 1.899, "share_of_its_oxygens_on_Si": 0.12, "share_of_its_oxygens_on_Hf": 0.62}}, "Si_O_Si_bridges": 43, "oxygens_on_one_Si": 10, "O_O_bonds": 0}, "structure_from_the_learned_potentials": {"cell_angstrom": [10.5, 10.5, 29.0], "elements": "O O O O Si O O Si O O O Si O O Si O O Si O O O O O O O O O O Si O Si O Si O O Si O Si O O O O Si O Si O O Si O O Si Si Si O O Si O O O O O Si Si O Si Si O Si Si Si O O O O O O O O O O Hf Hf Hf Hf Hf O Hf O O Hf Hf O O O O O O O O Hf O O O Hf Hf O Hf O O Hf Hf O Hf O O Hf O O O O O O Hf O O Hf Hf Hf O O Hf Hf Hf O Hf O O O O O O O O O O O In O In Nb Nb O In O O O O O O O O In O Nb O Nb O O", "tags": "010000101011000010001100101101100111011101101010101010001111111000110110212121212221211122121222221122121221111222212111122112112111222211111221111111111111111111111111", "positions_angstrom": [[1.927, 1.31, 7.565], [6.787, 6.696, 12.106], [3.949, 4.829, 5.794], [0.362, 1.265, 5.444], [1.901, 1.433, 5.932], [4.692, 8.739, 5.309], [3.787, 6.196, 11.261], [2.369, 4.428, 5.924], [0.705, 2.593, 14.75], [0.579, 6.617, 7.367], [0.535, 6.259, 11.846], [3.633, 4.805, 12.096], [9.398, 4.539, 7.145], [5.057, 4.369, 7.994], [8.849, 8.543, 5.989], [2.846, 0.21, 5.417], [9.065, 7.869, 12.619], [0.757, 1.27, 8.681], [10.086, 7.746, 5.268], [2.122, 8.178, 5.788], [6.024, 9.763, 12.711], [8.666, 5.306, 10.97], [7.41, 8.107, 5.356], [7.438, 3.297, 8.37], [5.219, 2.68, 9.881], [5.612, 6.641, 6.603], [4.754, 7.834, 9.387], [2.217, 7.946, 9.898], [5.364, 5.053, 6.563], [10.477, 3.729, 11.871], [5.328, 2.383, 11.481], [6.166, 9.104, 7.428], [8.04, 3.655, 6.893], [1.507, 1.511, 12.287], [0.235, 5.032, 9.481], [8.73, 8.393, 9.154], [9.86, 1.13, 7.877], [0.951, 8.896, 10.242], [4.285, 1.157, 11.89], [0.904, 2.402, 9.822], [2.357, 2.89, 5.37], [7.255, 7.823, 14.449], [7.312, 6.128, 10.682], [6.804, 4.389, 6.082], [1.292, 2.777, 11.362], [1.598, 4.3, 7.379], [3.805, 8.887, 11.654], [5.981, 8.136, 6.12], [8.39, 9.856, 9.699], [1.528, 5.65, 5.169], [4.442, 10.124, 12.459], [9.491, 1.085, 6.289], [6.057, 3.804, 9.103], [8.904, 10.156, 5.838], [3.611, 9.394, 7.615], [0.962, 7.053, 5.85], [2.47, 3.899, 11.402], [10.181, 8.012, 9.762], [7.626, 7.308, 9.643], [0.974, 10.35, 9.535], [6.31, 5.048, 10.088], [7.905, 6.914, 13.295], [3.662, 7.674, 10.57], [8.875, 8.168, 7.563], [4.966, 9.235, 8.506], [0.256, 5.11, 7.883], [3.307, 5.219, 13.651], [10.238, 5.152, 10.998], [3.306, 9.262, 6.016], [0.161, 7.635, 12.654], [5.318, 10.366, 9.566], [8.444, 2.309, 6.069], [2.475, 6.762, 23.769], [2.564, 0.448, 19.983], [2.471, 1.513, 23.772], [2.46, 6.19, 20.114], [5.972, 9.202, 23.828], [9.42, 0.436, 20.219], [4.22, 1.552, 21.818], [9.979, 5.024, 15.937], [9.473, 5.391, 22.298], [4.223, 2.805, 23.402], [0.724, 8.054, 23.4], [0.746, 2.009, 19.767], [7.722, 8.055, 23.399], [7.722, 5.29, 18.146], [9.643, 4.389, 18.093], [6.102, 0.669, 15.531], [7.722, 1.555, 21.817], [0.723, 2.804, 23.4], [0.619, 6.996, 19.681], [2.473, 9.203, 23.831], [4.494, 7.55, 14.855], [0.724, 4.276, 22.012], [0.719, 1.554, 21.816], [2.473, 3.954, 23.829], [9.471, 6.759, 23.77], [7.72, 6.804, 21.815], [0.623, 7.332, 14.187], [4.297, 6.948, 19.648], [5.971, 6.761, 23.77], [9.473, 3.95, 23.823], [9.17, 8.032, 19.395], [2.475, 0.141, 22.303], [5.792, 4.487, 18.038], [5.972, 1.512, 23.772], [5.972, 5.391, 22.299], [7.618, 0.329, 18.152], [9.523, 5.58, 20.155], [7.742, 6.664, 19.723], [2.443, 10.046, 18.177], [7.722, 9.528, 22.012], [5.973, 0.141, 22.302], [9.473, 9.199, 23.823], [5.973, 3.953, 23.826], [5.841, 9.633, 18.495], [4.22, 6.802, 21.813], [8.541, 5.523, 13.747], [5.921, 0.444, 20.192], [0.576, 0.589, 18.282], [1.226, 8.588, 18.664], [4.222, 4.276, 22.012], [4.222, 8.053, 23.4], [6.123, 8.871, 16.745], [6.088, 2.94, 19.503], [7.723, 2.805, 23.4], [5.804, 9.059, 14.823], [7.755, 1.634, 19.754], [4.223, 9.526, 22.013], [2.501, 2.956, 20.096], [4.179, 2.003, 19.72], [0.433, 1.777, 16.54], [9.474, 0.141, 22.3], [0.726, 9.527, 22.013], [2.473, 5.39, 22.299], [7.722, 4.277, 22.011], [3.929, 8.742, 18.74], [2.266, 6.33, 16.2], [5.904, 5.57, 20.122], [6.263, 8.056, 19.614], [4.131, 3.125, 17.845], [9.473, 1.509, 23.772], [0.722, 6.802, 21.815], [3.832, 10.164, 13.977], [5.248, 4.838, 15.937], [9.346, 2.968, 19.621], [2.382, 1.243, 14.098], [4.508, 6.004, 17.974], [9.509, 9.62, 18.116], [4.751, 1.977, 16.429], [3.896, 5.902, 15.326], [0.853, 8.899, 11.903], [9.653, 3.874, 14.052], [4.385, 0.646, 17.934], [4.899, 3.78, 12.217], [0.838, 3.144, 17.963], [6.827, 1.864, 11.725], [9.011, 2.759, 16.938], [9.945, 8.11, 16.623], [2.156, 0.6, 16.283], [0.39, 5.974, 18.012], [6.93, 0.027, 10.84], [6.467, 2.8, 16.775], [7.863, 1.542, 15.923], [3.824, 2.487, 14.98], [0.38, 6.691, 16.001], [8.248, 2.331, 14.365], [9.392, 0.383, 16.126]]}, "structure_after_r2SCAN": {"cell_angstrom": [10.5, 10.5, 29.0], "elements": "O O O O Si O O Si O O O Si O O Si O O Si O O O O O O O O O O Si O Si O Si O O Si O Si O O O O Si O Si O O Si O O Si Si Si O O Si O O O O O Si Si O Si Si O Si Si Si O O O O O O O O O O Hf Hf Hf Hf Hf O Hf O O Hf Hf O O O O O O O O Hf O O O Hf Hf O Hf O O Hf Hf O Hf O O Hf O O O O O O Hf O O Hf Hf Hf O O Hf Hf Hf O Hf O O O O O O O O O O O In O In Nb Nb O In O O O O O O O O In O Nb O Nb O O", "tags": "010000101011000010001100101101100111011101101010101010001111111000110110212121212221211122121222221122121221111222212111122112112111222211111221111111111111111111111111", "positions_angstrom": [[1.927, 1.31, 7.565], [6.693, 6.81, 12.049], [3.949, 4.829, 5.794], [0.362, 1.265, 5.444], [1.901, 1.433, 5.932], [4.692, 8.739, 5.309], [3.725, 6.234, 11.248], [2.369, 4.428, 5.924], [0.635, 2.826, 14.685], [0.579, 6.617, 7.367], [0.454, 6.313, 11.86], [3.556, 4.858, 12.092], [9.398, 4.539, 7.145], [5.057, 4.369, 7.994], [8.849, 8.543, 5.989], [2.846, 0.21, 5.417], [8.979, 7.981, 12.552], [0.757, 1.27, 8.681], [10.086, 7.746, 5.268], [2.122, 8.178, 5.788], [5.929, 9.856, 12.65], [8.614, 5.412, 10.969], [7.41, 8.107, 5.356], [7.438, 3.297, 8.37], [5.217, 2.7, 9.872], [5.612, 6.641, 6.603], [4.728, 7.848, 9.393], [2.164, 7.943, 9.866], [5.364, 5.053, 6.563], [10.389, 3.789, 11.824], [5.266, 2.442, 11.473], [6.166, 9.104, 7.428], [8.04, 3.655, 6.893], [1.371, 1.559, 12.277], [0.214, 5.064, 9.48], [8.682, 8.441, 9.135], [9.86, 1.13, 7.877], [0.914, 8.91, 10.21], [4.183, 1.236, 11.831], [0.868, 2.428, 9.802], [2.357, 2.89, 5.37], [7.152, 8.01, 14.38], [7.245, 6.201, 10.651], [6.804, 4.389, 6.082], [1.205, 2.827, 11.342], [1.598, 4.3, 7.379], [3.715, 8.937, 11.616], [5.981, 8.136, 6.12], [8.349, 9.914, 9.66], [1.528, 5.65, 5.169], [4.346, 10.2, 12.38], [9.491, 1.085, 6.289], [6.062, 3.819, 9.096], [8.904, 10.156, 5.838], [3.611, 9.394, 7.615], [0.962, 7.053, 5.85], [2.387, 3.943, 11.428], [10.121, 8.045, 9.768], [7.559, 7.369, 9.604], [0.974, 10.364, 9.527], [6.289, 5.071, 10.08], [7.794, 7.071, 13.241], [3.609, 7.704, 10.546], [8.875, 8.168, 7.563], [4.966, 9.235, 8.506], [0.256, 5.11, 7.883], [3.218, 5.317, 13.638], [10.178, 5.22, 10.97], [3.306, 9.262, 6.016], [0.071, 7.723, 12.6], [5.292, 10.377, 9.564], [8.444, 2.309, 6.069], [2.32, 7.08, 23.674], [2.424, 0.724, 19.894], [2.316, 1.831, 23.677], [2.313, 6.454, 20.035], [5.818, 9.52, 23.733], [9.269, 0.72, 20.13], [4.065, 1.87, 21.723], [9.887, 5.246, 15.866], [9.319, 5.709, 22.203], [4.068, 3.124, 23.307], [0.569, 8.372, 23.305], [0.606, 2.286, 19.662], [7.567, 8.373, 23.304], [7.587, 5.553, 18.04], [9.498, 4.637, 17.964], [5.98, 0.884, 15.45], [7.567, 1.873, 21.722], [0.568, 3.122, 23.306], [0.465, 7.254, 19.594], [2.319, 9.521, 23.736], [4.414, 7.687, 14.76], [0.57, 4.594, 21.917], [0.564, 1.872, 21.721], [2.319, 4.272, 23.734], [9.317, 7.077, 23.675], [7.566, 7.123, 21.72], [0.523, 7.476, 14.137], [4.149, 7.194, 19.532], [5.816, 7.08, 23.675], [9.318, 4.268, 23.728], [9.014, 8.291, 19.272], [2.321, 0.459, 22.208], [5.674, 4.744, 17.912], [5.818, 1.831, 23.677], [5.818, 5.709, 22.204], [7.483, 0.575, 18.063], [9.361, 5.868, 20.081], [7.592, 6.926, 19.623], [2.301, 10.29, 18.095], [7.568, 9.846, 21.917], [5.818, 0.46, 22.207], [9.319, 9.517, 23.728], [5.819, 4.271, 23.732], [5.698, 9.891, 18.399], [4.066, 7.121, 21.718], [8.395, 5.685, 13.747], [5.771, 0.724, 20.094], [0.439, 0.848, 18.202], [1.081, 8.855, 18.617], [4.068, 4.594, 21.918], [4.068, 8.371, 23.305], [5.991, 9.082, 16.675], [5.957, 3.212, 19.4], [7.569, 3.124, 23.306], [5.689, 9.23, 14.743], [7.612, 1.905, 19.654], [4.068, 9.844, 21.918], [2.365, 3.227, 19.97], [4.041, 2.273, 19.61], [0.289, 2.017, 16.447], [9.32, 0.459, 22.205], [0.572, 9.845, 21.918], [2.319, 5.709, 22.205], [7.568, 4.596, 21.916], [3.784, 8.993, 18.651], [2.168, 6.575, 16.152], [5.757, 5.849, 20.031], [6.112, 8.319, 19.514], [4.01, 3.37, 17.731], [9.319, 1.827, 23.678], [0.567, 7.12, 21.72], [3.752, 10.257, 13.913], [5.172, 5.029, 15.854], [9.19, 3.24, 19.509], [2.289, 1.339, 14.055], [4.358, 6.243, 17.859], [9.371, 9.872, 17.994], [4.649, 2.208, 16.328], [3.781, 6.079, 15.277], [0.81, 8.959, 11.863], [9.582, 4.079, 13.974], [4.239, 0.893, 17.831], [4.825, 3.84, 12.201], [0.695, 3.398, 17.867], [6.752, 1.912, 11.767], [8.892, 2.991, 16.826], [9.858, 8.362, 16.531], [1.993, 0.775, 16.186], [0.267, 6.206, 17.949], [6.902, 0.11, 10.808], [6.366, 3.004, 16.704], [7.74, 1.765, 15.808], [3.718, 2.646, 14.862], [0.286, 6.916, 15.956], [8.141, 2.56, 14.265], [9.266, 0.608, 16.028]]}, "run_times": ["melt and quench of 2 cells with the learned potential PET-MAD, 64 runs (168 atoms): 4,223 to 6,777 s each on 4 vCPUs (AMD EPYC).", "r²SCAN relaxation, 127 runs (168 atoms): 143 to 1,041 s each on 16 vCPUs (AMD EPYC, Intel Xeon).", "HSE06 single point, 4 runs (168 atoms): 606 to 761 s each on 16 vCPUs (AMD EPYC, Intel Xeon)."]}